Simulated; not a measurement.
{"formula": "Sr2BiRhO6", "space_group": "C2/m", "property": "elastic stiffness", "method": {"name": "r²SCAN, from the stresses under strains of about 1% with the atoms relaxed, at 0 K", "program": "dft", "known_error": "In our tests of r²SCAN on semiconductors and insulators without moments, the bulk modulus was typically 6% from the measured one (167 crystals), and the shear modulus 4%, mostly too high (57). The strained cells have tetrahedra with Blöchl's correction."}, "notes": ["The constants are the independent ones, in Voigt's notation, with x along a and y in the plane of a and b.", "The first three moduli are a polycrystal's, as Hill's means of Reuss's and Voigt's bounds, and they give the sound speeds and the Debye temperature. The hydrostatic bulk modulus is a single crystal's, in the limit of zero pressure. The minimum conductivity is Cahill's estimate of what vibrations alone would carry in the same solid fully disordered, at high temperature, and isn't the crystal's.", "An elastically stable crystal can still have unstable vibrations.", "The values leave out spin–orbit coupling."], "caution": "Some of these results are doubtful; see the notes after them.", "values": {"bulk_modulus_GPa": 139, "shear_modulus_GPa": 38.6, "young_modulus_GPa": 106, "poisson_ratio": 0.37, "elastically_stable": true, "elastic_constants_GPa": {"C11": 219, "C12": 84.6, "C13": 125, "C22": 215, "C23": 94.8, "C33": 221, "C44": 26.6, "C55": 77.0, "C66": 16.7, "C15": 1.9, "C25": -20.1, "C35": -11.1, "C46": -8.9}, "density_g_per_cm3": 7.18, "hydrostatic_bulk_modulus_GPa": 138, "bulk_modulus_bounds_GPa": [138, 140], "shear_modulus_bounds_GPa": [29.7, 47.4], "universal_anisotropy_index": 3.0, "bulk_over_shear_modulus": 3.61, "young_moduli_along_x_y_z_GPa": [141, 164, 137], "linear_compressibilities_along_x_y_z_per_TPa": [2.26, 2.97, 2.02], "longitudinal_sound_speed_km_per_s": 5.15, "transverse_sound_speed_km_per_s": 2.32, "mean_sound_speed_km_per_s": 2.61, "debye_temperature_K": 327, "minimum_lattice_thermal_conductivity_W_per_m_K": 0.96}, "structure": {"cell": {"a": 9.889, "b": 5.708, "c": 5.858, "beta": 125.34}, "sites": [["Sr", "4i", 0.2459, 0, 0.7351], ["Bi", "2a", 0, 0, 0], ["Rh", "2d", 0, 0.5, 0.5], ["O", "4i", 0.2575, 0, 0.1673], ["O", "8j", 0.053, 0.2551, 0.3087]], "relaxed_in": "r²SCAN", "starting_structure": "a calculated one, made by putting other elements into a structure from the Materials Project or the Crystallography Open Database and relaxing it with the learned potential PET-OMat"}, "ground_state": {"method": "r²SCAN", "program": "dft", "energy_above_hull_meV_per_atom": 38, "magnetic_order": "none"}, "notes_on_the_results": {"notes": ["The crystal is so anisotropic that its polycrystal's shear modulus, and what follows from that, is only a rough guide.", "The remaining notes are on the crystal's structure and ground state.", "In r²SCAN, a gap as narrow as this crystal's is often half the real one, or less."]}, "run_times": {"this_property": ["r²SCAN relaxation in a fixed cell for the elastic constants, 9 runs (10 atoms, 12×12×12 k-mesh): from 22 s (2 steps) to 57 s (5 steps) on 16 vCPUs (AMD EPYC), summing to 5.5 min.", "r²SCAN single point for the elastic constants (10 atoms, 12×12×12 k-mesh): 24 s on 16 vCPUs (AMD EPYC).", "Together these used 94 vCPU-minutes."]}}